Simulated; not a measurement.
{"formula": "RhPt", "space_group": "I4_1/amd", "property": "orbital make-up of the electronic states", "method": {"name": "r²SCAN, with Löwdin's projections of the states", "program": "our DFT code", "known_error": "In our tests on 61 crystals, our DFT code and VASP agreed within 0.05 eV on a centre and 1 point on a share nine times in ten, but another choice of orbitals often changes a share by 10 to 60% of itself, and typically moves a centre by 0.1 eV, or by 0.3 for an early metal's d and 0.7 for a metal's p."}, "notes": ["Our DFT code projects the states on free atoms' orbitals, made orthogonal by Löwdin's method, and our own script averages over energy, so counts and shares are approximate.", "A shell's centre is the mean energy of the middle 80% of its filled states, over all its element's atoms, and its marks are the means around their 10% and 90% points. Its count includes its share of the bonds, so a formally empty shell has one too.", "Energies are from the Fermi level, and states are counted down to −12 eV. A shell may have gaps between its marks, so its centre is a mean and needn't be a level. Weight in a distant band can pull a mark far out, and the centre too.", "Densities of states are of both spins, and are converged to about 5%, except beside narrow peaks and in dips. Those at the Fermi level are averaged over about 0.1 eV, so beside a steep edge they take in its tail.", "The rest of the states lies in shells that aren't named, such as most elements' outer s, or in no orbital, as between the atoms. Most metals' empty p shells aren't projected on, so their neighbours' counts and shares take in part of that weight.", "These states are calculated without spin–orbit coupling, which would split Pt 5d."], "values": {"filled_shells": {"Rh 4d": {"electrons_per_atom": 8.2, "centre_eV": -2.91, "lower_mark_eV": -5.9, "upper_mark_eV": -0.6}, "Pt 5d": {"electrons_per_atom": 8.9, "centre_eV": -3.82, "lower_mark_eV": -6.1, "upper_mark_eV": -0.9}}, "states_at_the_fermi_level_per_eV_per_atom": 1.57, "mean_states_per_eV_per_atom_in_ranges_from_the_fermi_level": {"−1.5 to 0 eV": 1.23, "−0.3 to 0 eV": 1.32, "0 to 0.3 eV": 1.97, "0 to 1.5 eV": 0.83}, "shares_at_the_fermi_level_percent": {"Rh 4d": 59, "Pt 5d": 37, "the rest": 3}, "states_at_the_fermi_level_per_eV_per_atom_of_its_element": {"Rh 4d": 1.86, "Pt 5d": 1.17}}, "structure": {"origin_choice": 2, "cell": {"a": 3.867, "c": 7.756}, "sites": [["Rh", "4a", 0, 0.75, 0.125], ["Pt", "4b", 0, 0.25, 0.375]], "relaxed_in": "r²SCAN", "starting_structure": "a calculated one from the Open Quantum Materials Database"}, "ground_state": {"method": "r²SCAN", "program": "our DFT code", "energy_above_hull_meV_per_atom": 0, "magnetic_order": "none"}, "notes_on_the_results": {"notes": ["Within 1.5 eV of the Fermi level the density of states, per eV and atom and averaged over about 0.1 eV, is highest (2.02) at +0.15 eV. Within 1.5 eV of the Fermi level it is lowest (0.23) at +1.25 eV."]}, "run_times": {"this_property": ["Our DFT code, r²SCAN single point with density of states (4 atoms, 10×10×10 k-mesh, 19×19×19 k-mesh for the density of states): 16 s on 4 vCPUs (Intel Xeon)."]}}